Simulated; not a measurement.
{"formula": "ScIn2AlO6", "space_group": "R3", "property": "lattice thermal conductivity", "of": {"temperature_K": 600}, "method": {"name": "the phonons' Boltzmann equation with three-phonon, four-phonon and isotope scattering, and wave-like tunnelling between branches, on forces from r²SCAN", "program": "The DFT code, phono3py 4.13 and FourPhonon 1.3, with our own scripts for the force constants", "known_error": "In our test of r²SCAN near 300 K on 44 crystals that are bonded in three dimensions, it lay typically 13% above single crystals' measured values and 50% above polycrystals', and one in ten was off by a factor of 2."}, "notes": ["In and Al are ordered here on sites with like surroundings, over which a real sample may mix them at random. The conductivity is the ordered model's. Scattering by disorder is left out, so the disordered alloy's may be several times lower, above all where it mixes unlike masses.", "The conductivity is a mean over directions, for the perfect lattice as it is at 0 K, whether or not that survives to this temperature.", "The force constants were fitted to the forces in 142 randomly displaced supercells, with Born charges found by perturbation theory with r²SCAN.", "The strongest bonds set the cubic forces' share, which says little of a loosely held atom.", "The carriers' medians are weighted by the heat that each mode carries, and that of the free path needn't be the product of the other two. These medians follow whichever modes still carry the heat, so more scattering can raise them.", "Branches are counted from the lowest at each wavevector.", "The phonons' mesh has 1,089 wavevectors, and a listed mode's share of the heat is that of all its equivalent wavevectors together. The modes nearest Γ also stand for the longer waves that the mesh misses, so their shares, and those of the lowest frequencies, depend on the mesh.", "Tunnelling between branches is in the conductivity, and is left out of the shares of the heat and of the medians.", "An element's sites are numbered in the order in which the structure lists them.", "Wavevectors q are in the reciprocal axes of the conventional cell.", "The remaining notes are on the crystal's structure and ground state.", "The gap in r²SCAN is typically 20 to 30% too narrow, by our tests."], "values": {"conductivity_W_per_m_K": 5.0, "conductivity_by_axis_W_per_m_K": {"a": 4.9, "b": 4.9, "c": 5.1}, "isotopically_pure_conductivity_W_per_m_K": 5.0, "conductivity_in_100_nm_grains_W_per_m_K": 3.5, "conductivity_by_axis_within_one_100_nm_grain_W_per_m_K": {"a": 3.5, "b": 3.5, "c": 3.6}, "frequency_below_which_heat_is_carried_in_100_nm_grains_cm-1": {"50%": 84, "90%": 244}, "percent_of_heat_by_the_lowest_three_branches_in_100_nm_grains": 83, "lattice_thermal_diffusivity_mm2_per_s": 1.5, "isochoric_heat_capacity_MJ_per_m3_K": 3.41, "heat_carriers": {"median_free_path_nm": 40, "median_speed_km_per_s": 3.7, "median_lifetime_ps": 9.0, "percent_of_heat_capacity_that_carries_half_the_heat": 0.4}, "frequency_below_which_heat_is_carried_cm-1": {"50%": 71, "90%": 141}, "percent_of_heat_by_frequency_cm-1": {"0 to 50": 21, "50 to 100": 57, "100 to 150": 13, "150 to 200": 2, "200 to 250": 1, "250 to 300": 2, "over 300": 4}, "percent_of_heat_by_branch": {"1": 21, "2": 36, "3": 32, "4": 1, "5": 1, "6": 1, "7 to 30": 7}, "modes_that_carry_the_most_heat": [{"branch": 3, "at": "q = (1/11, 0, 0)", "equivalent_wavevectors": 6, "frequency_cm-1": 51, "speed_km_per_s": 7.4, "lifetime_ps": 22, "percent_of_heat": 9.0}, {"branch": 2, "at": "q = (1/11, 0, 0)", "equivalent_wavevectors": 6, "frequency_cm-1": 28, "speed_km_per_s": 4.2, "lifetime_ps": 35, "percent_of_heat": 4.5}, {"branch": 3, "at": "q = (0, 0, 1/3)", "equivalent_wavevectors": 2, "frequency_cm-1": 54, "speed_km_per_s": 6.5, "lifetime_ps": 30, "percent_of_heat": 4.3}, {"branch": 2, "at": "q = (1/11, 0, 1/3)", "equivalent_wavevectors": 6, "frequency_cm-1": 42, "speed_km_per_s": 3.9, "lifetime_ps": 32, "percent_of_heat": 3.6}, {"branch": 3, "at": "q = (1/11, 0, 1/3)", "equivalent_wavevectors": 6, "frequency_cm-1": 73, "speed_km_per_s": 6.6, "lifetime_ps": 10.0, "percent_of_heat": 3.3}, {"branch": 3, "at": "q = (1/11, 1/11, 0)", "equivalent_wavevectors": 6, "frequency_cm-1": 86, "speed_km_per_s": 6.8, "lifetime_ps": 9.3, "percent_of_heat": 2.6}, {"branch": 1, "at": "q = (0, 1/11, 1/3)", "equivalent_wavevectors": 6, "frequency_cm-1": 40, "speed_km_per_s": 3.8, "lifetime_ps": 23, "percent_of_heat": 2.6}, {"branch": 3, "at": "q = (0, 1/11, 1/3)", "equivalent_wavevectors": 6, "frequency_cm-1": 71, "speed_km_per_s": 6.4, "lifetime_ps": 8.1, "percent_of_heat": 2.5}], "heat_capacity_weighted_anharmonic_linewidth_percent_of_frequency": 3.9, "cubic_forces_at_classical_thermal_displacements_percent_of_harmonic": 20, "four_phonon_percent_of_heat_carrying_phonons_scattering": 7, "tunnelling_percent_of_conductivity": 11}, "structure": {"cell": {"a": 5.272, "c": 13.995}, "sites": [["Sc", "3a", 0, 0, 0], ["In", "3a", 0, 0, 0.2148], ["In", "3a", 0, 0, 0.7201], ["Al", "3a", 0, 0, 0.5057], ["O", "9b", 0.0264, 0.7275, 0.5977], ["O", "9b", 0.0462, 0.3337, 0.1044]], "relaxed_in": "r²SCAN", "starting_structure": "a calculated one from the Alexandria database"}, "ground_state": {"method": "r²SCAN", "program": "dft", "energy_above_hull_meV_per_atom": 64, "magnetic_order": "none"}, "notes_on_the_results": {"notes": ["The conductivity would be 6% higher without four-phonon scattering, and unchanged in the relaxation-time approximation.", "Our own correction for the longest sound waves, which phono3py's mesh samples poorly, gives 14% of the conductivity.", "The grains' walls are taken to scatter every phonon. The conductivity in grains includes 0.57 W/(m K) of tunnelling, which was calculated again with the walls' scattering added to the modes' widths. The values by axis within one grain include tunnelling.", "Tunnelling isn't calculated again for the mean values without four-phonon scattering and with one isotope of each element, but is held at 0.56 W/(m K).", "By the fitted force constants, the lowest optical mode at Γ is 147 cm⁻¹, moving the atoms mostly along c, with 89% of its kinetic energy on In (49% on In2 and 40% on In1); and the lowest mode of the waves that double the cell, at q = (0, 1/2, 1), is 106 cm⁻¹, with 78% of its kinetic energy on In (47% on In1 and 31% on In2) and 11% on O. A mode can be low because its atoms are heavy, so these shares needn't show which atom is held most loosely.", "A separate calculation of its harmonic spectrum, by frozen waves, found no imaginary mode at its own wavevectors."]}, "run_times": {"this_property": ["Drawing of randomly displaced supercells: 1 s on 4 vCPUs (AMD EPYC).", "r²SCAN single point, 144 runs: from 7 s (30 atoms, 9 k-points) to 56 s (50 atoms, 9 k-points) on 4 vCPUs, summing to 61 min.", "r²SCAN single point, 2 runs (50 atoms, 12 k-points): 6 to 7 s each on 16 vCPUs (AMD EPYC).", "r²SCAN DFPT permittivity and Born charges with their ground state (10 atoms, 98 k-points, further k-points of its own for the field's response): 14 s on 16 vCPUs (Intel Xeon).", "phono3py and FourPhonon, phonon Boltzmann transport with three-phonon scattering and randomly sampled four-phonon processes, after a fit of force constants to given forces (10 atoms, 1,089 three-phonon q-points): 4.1 min on 16 vCPUs (AMD EPYC).", "Together these used 5.3 vCPU-hours."]}}